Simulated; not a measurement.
{"formula": "PbMn5Cl12", "space_group": "C2/m", "property": "refractive index and optical absorption", "method": {"name": "r²SCAN+U+rVV10 by independent particles, moved to HSE06's gap, without excitons, local fields, phonons or spin–orbit coupling", "program": "dft", "known_error": "We have no test on magnets, and in our tests on 54 other crystals with direct gaps over 1.2 eV, it missed the refractive index measured below the gap by 3% on average."}, "notes": ["In a magnet one shift for all transitions is crude, and those within an ion's own shell, which colour many such crystals, are missing. Local fields would lower the index and the absorption most for light polarised perpendicular to its layers. In our tests on four layered semiconductors, that index less the one within the layers was 0.2 to 0.6 too high, so a large birefringence may be half the real one, and a small one many times too small or of the wrong sign. If p, d or f levels of Pb form a band edge, spin–orbit coupling mixes them, which can brighten a weak or forbidden transition, though not one that parity forbids.", "Spin–orbit coupling, which is left out, narrows the band gap by an estimated 0.30 eV, and may move the onsets by as much.", "The onsets share the error of HSE06's gap. In our tests on 44 magnetic insulators of 3d metals, HSE06 missed the measured gap, mostly an edge of absorption, by 0.7 eV on average, and was usually too wide.", "Coordinates of k are in the reciprocal axes of the conventional cell.", "The remaining notes are on the crystal's structure and ground state.", "In our tests on five chlorides and bromides, the gap in r²SCAN with a U was up to 1.5 eV too narrow.", "With spin–orbit coupling a gap in r²SCAN+U+rVV10 is usually too narrow, so it needn't be nearer the real one than the gap without.", "r²SCAN+U+rVV10 can choose the wrong magnetic order, or give one to a crystal that really has none."], "caution": "The crystal's structure or ground state is in some doubt; see the notes after the results.", "values": {"refractive_index_at_long_wavelengths": 1.86, "electronic_permittivity": 3.48, "refractive_index_at_589_nm": 1.9, "refractive_index_at_589_nm_by_polarisation": {"perpendicular to the ab plane": 1.86, "along b": 1.92, "along a": 1.92}, "birefringence_at_long_wavelengths": 0.062, "birefringence_at_589_nm": 0.067, "abbe_number": 34, "onset_of_direct_absorption_at_1_per_μm_eV": 5.02, "onset_above_band_gap_eV": 0.3, "onset_of_direct_absorption_at_10_per_μm_eV": 5.66, "direct_absorption_at_589_nm_per_μm": 0, "efficiency_of_an_ideal_solar_cell_0.5_μm_thick_by_direct_absorption_percent": 0.0}, "structure": {"cell": {"a": 6.564, "b": 11.368, "c": 11.807, "beta": 100.68}, "sites": [["Pb", "2a", 0, 0, 0], ["Mn", "2d", 0, 0.5, 0.5], ["Mn", "4g", 0, 0.3333, 0], ["Mn", "4h", 0, 0.1664, 0.5], ["Cl", "4i", 0.1263, 0, 0.3821], ["Cl", "4i", 0.33, 0, 0.8729], ["Cl", "8j", 0.1288, 0.3338, 0.3849], ["Cl", "8j", 0.2286, 0.1862, 0.1271]], "relaxed_in": "r²SCAN+U+rVV10 (U = 1.7 eV on Mn)", "starting_structure": "a calculated one from the Alexandria database"}, "ground_state": {"method": "r²SCAN+U+rVV10", "program": "dft", "energy_above_hull_meV_per_atom": 31, "magnetic_order": "ferrimagnetic", "kind_of_order_is_decided_in_this_method": false}, "notes_on_the_results": {"notes": ["Every transition is moved up by 0.78 eV, which makes the least direct gap 4.82 eV, as in HSE06. The band gap in HSE06 is 4.72 eV, and without phonons nothing is absorbed between the two. The calculated cell is nearly 3 copies of a smaller one, whose bands it folds together, so the least direct gap here may be an indirect gap of that smaller cell.", "The transition across r²SCAN+U+rVV10's least direct gap, at a point near k = (0.22, 1, 0.39) in this cell's folded zone, is forbidden or nearly so: its Kane energy 2|p|²/m is under 0.01 eV. The first transition at that point whose mean Kane energy is 1 eV or more lies 1.03 eV higher.", "The polarisations' onsets lie close together: their spread, from where one reaches 1 per μm to where all do, is 0.06 eV.", "Up to 12 eV, the mean ε₂, smoothed by 0.1 eV, has peaks of 4.8 at 7.6 eV, 3.9 at 9.6 eV and 4.1 at 11.3 eV.", "The remaining notes are on the crystal's structure and ground state.", "The magnetic order is undecided, since the lowest states are too close to rank with confidence."]}, "run_times": {"this_property": ["HSE06 single point with band energies (18 atoms, 12 k-points, bands at 8 k-points, spin-polarised): 54 s on 16 vCPUs (Intel Xeon).", "r²SCAN+U+rVV10 single point with independent-particle optics (18 atoms, 96 k-points, 194 bands, k·p interpolation between the k-points, spin-polarised): 3.5 min on 16 vCPUs (Intel Xeon).", "r²SCAN+U+rVV10 single point with independent-particle optics (18 atoms, 96 k-points, 1 k-point for the optics, 66 empty bands, spin-polarised): 94 s on 16 vCPUs (Intel Xeon).", "Together these used 95 vCPU-minutes."]}}